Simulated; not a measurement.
{"formula": "Y5AuAl4", "space_group": "P4/mmm", "property": "Bader charges", "method": {"name": "r²SCAN, with Bader's analysis of the density", "program": "our DFT code", "known_error": "In our tests on over 100 crystals, our DFT code's and VASP's mean charges of an element differed by 0.01 e in the median, and by about 0.3 e at most, in perchlorates, where our DFT code's match a calculation with all the electrons."}, "notes": ["Sites are numbered by element in the order of the structure's list, and are given only where an element's atoms differ by 0.05 e or more.", "A Bader charge is not an oxidation state: in a salt it's usually smaller, and in an alloy it also counts how the atoms share the space.", "Our own script averages the atoms' charges, and gives any maximum of the density on a bond between two like atoms of a non-metal or metalloid to those atoms.", "Electrons between the atoms, as in an electride, count as an atom's unless the density has a maximum there.", "The values leave out spin–orbit coupling."], "values": {"mean_charges_e": {"Y": 1.44, "Au": -1.81, "Al": -1.34}, "charges_of_unlike_sites_e": {"Y1": 1.34, "Y2": 1.35, "Y3": 1.57}, "mean_basin_volumes_Å3": {"Y": 17.3, "Au": 31.0, "Al": 29.2}}, "structure": {"cell": {"a": 3.61, "c": 17.965}, "sites": [["Y", "1a", 0, 0, 0], ["Y", "2g", 0, 0, 0.1998], ["Y", "2g", 0, 0, 0.4023], ["Au", "1d", 0.5, 0.5, 0.5], ["Al", "2h", 0.5, 0.5, 0.0994], ["Al", "2h", 0.5, 0.5, 0.2991]], "relaxed_in": "r²SCAN", "starting_structure": "a calculated one from the Alexandria database"}, "ground_state": {"method": "r²SCAN", "program": "our DFT code", "energy_above_hull_meV_per_atom": 53, "magnetic_order": "none"}, "run_times": {"this_property": ["Our DFT code, r²SCAN single point with Bader charges (10 atoms, 392 k-points): 16 s on 4 vCPUs (AMD EPYC)."]}}